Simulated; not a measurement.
{"formula": "Ag3CrF8", "space_group": "C222", "property": "phonon spectrum", "method": {"name": "harmonic phonons by finite displacements in r²SCAN+U", "program": "Our DFT code for the forces and phonopy 4.13 for the interpolation, with our own scripts for the force constants and sums", "known_error": "In our tests of r²SCAN, 11 of 136 crystals with a measured structure had an imaginary mode, and in 7 crystals whose lowest mode was at 20i to 73i cm⁻¹, VASP's lay within 9 cm⁻¹ of it."}, "notes": ["The force constants are from frozen waves at 8 distinct wavevectors, on a superlattice that is at least 11 Å across. The softest waves were calculated again with more k-points.", "Its magnetic state has less symmetry than its space group, as has any distortion that comes with it, which can split modes, and where it makes two kinds of one named point, the softer is listed.", "The electrons are smeared by 0.15 eV, which weakens any anomaly that comes from the Fermi surface.", "The zone's boundary is listed only where a wave doubles the cell.", "r²SCAN can invent an imaginary mode in a magnetic metal: in our test it gave a stable ferromagnet (hcp Co) a large one, in two programs.", "The k-points can move a metal's low modes far: in our tests a denser mesh raised one by half in one metal, and made a large imaginary one real in another.", "A negative frequency is an imaginary one.", "Wavevectors q are in the reciprocal axes of the conventional cell. After ≡ comes the shortest equivalent one.", "The remaining notes are on the crystal's structure and ground state.", "r²SCAN+U can choose the wrong magnetic order, or give one to a crystal that really has none."], "caution": "Some of these results are doubtful; see the notes after them.", "values": {"has_imaginary_modes": true, "most_imaginary_frequency_cm-1": -19, "most_imaginary_at": "q = (1, 0, 0) ≡ (0, 1, 0)", "highest_frequency_cm-1": 566, "optical_frequencies_at_gamma_cm-1": [19, 44, 63, 84, 90, 99, 107, 114, 131, 133, 153, 167, 174, 181, 196, 204, 244, 254, 275, 291, 296, 305, 310, 332, 364, 368, 378, 409, 440, 448, 468, 540, 560], "frequencies_at_zone_boundary_cm-1": {"q = (1, 0, 0) ≡ (0, 1, 0)": [-19, 36, 44, 48, 54, 70, 70, 87, 92, 101, 109, 110, 124, 153, 159, 182, 183, 208, 209, 241, 265, 271, 289, 292, 304, 312, 329, 366, 368, 386, 408, 439, 445, 483, 540, 560], "q = (0, 0, 1/2)": [-6, 15, 44, 53, 66, 76, 97, 106, 114, 119, 129, 134, 143, 154, 169, 179, 187, 191, 199, 225, 255, 291, 294, 300, 313, 316, 338, 342, 359, 377, 411, 447, 453, 468, 529, 564], "q = (1/2, 1/2, 1/2)": [19, 39, 42, 48, 76, 81, 90, 93, 114, 129, 134, 143, 153, 159, 159, 166, 182, 204, 207, 229, 261, 262, 280, 292, 308, 314, 330, 366, 367, 378, 409, 438, 458, 474, 545, 548], "q = (1/2, 1/2, 0)": [22, 45, 48, 52, 65, 68, 90, 94, 94, 107, 111, 132, 139, 151, 152, 174, 187, 198, 213, 244, 285, 292, 296, 298, 302, 308, 324, 345, 357, 384, 405, 428, 449, 473, 546, 566], "q = (1, 0, 1/2) ≡ (0, 1, 1/2)": [36, 39, 48, 50, 53, 67, 95, 106, 114, 115, 125, 127, 156, 157, 173, 177, 185, 191, 204, 224, 257, 283, 283, 298, 312, 317, 336, 347, 361, 390, 406, 447, 452, 483, 529, 563]}, "dispersion_cm-1": {"(ζ, 0, 0)": {"ζ = 0": [0, 0, 0, 19, 45, 63, 84, 90, 99, 107, 114, 131, 133, 153, 167, 174, 181, 196, 204, 244, 254, 275, 291, 296, 305, 310, 332, 364, 368, 378, 409, 440, 448, 468, 540, 560], "ζ = 1/2*": [32, 40, 44, 54, 57, 74, 89, 93, 95, 105, 120, 133, 138, 146, 155, 170, 191, 203, 211, 244, 285, 287, 290, 300, 305, 311, 323, 347, 358, 380, 407, 428, 449, 474, 546, 565], "ζ = 11/12*": [-19, 41, 45, 49, 54, 69, 72, 86, 91, 102, 109, 113, 124, 152, 157, 180, 185, 208, 210, 241, 266, 272, 289, 292, 304, 312, 328, 365, 368, 386, 408, 439, 444, 483, 542, 559], "ζ = 1": [-19, 36, 44, 48, 54, 70, 70, 87, 92, 101, 109, 110, 124, 153, 159, 182, 183, 208, 209, 241, 265, 271, 289, 292, 304, 312, 329, 366, 368, 386, 408, 439, 445, 483, 540, 560]}, "(0, ζ, 0)": {"ζ = 0": [0, 0, 0, 19, 45, 63, 84, 90, 99, 107, 114, 131, 133, 153, 167, 174, 181, 196, 204, 244, 254, 275, 291, 296, 305, 310, 332, 364, 368, 378, 409, 440, 448, 468, 540, 560], "ζ = 1/2*": [-7, 19, 32, 43, 50, 68, 75, 82, 97, 104, 107, 124, 132, 154, 163, 174, 184, 202, 208, 243, 258, 274, 290, 292, 305, 313, 330, 366, 370, 377, 410, 439, 446, 476, 540, 560], "ζ = 1": [-19, 36, 44, 48, 54, 70, 70, 87, 92, 101, 109, 110, 124, 153, 159, 182, 183, 208, 209, 241, 265, 271, 289, 292, 304, 312, 329, 366, 368, 386, 408, 439, 445, 483, 540, 560]}, "(0, 0, ζ)": {"ζ = 0": [0, 0, 0, 19, 45, 63, 84, 90, 99, 107, 114, 131, 133, 153, 167, 174, 181, 196, 204, 244, 254, 275, 291, 296, 305, 310, 332, 364, 368, 378, 409, 440, 448, 468, 540, 560], "ζ = 1/4*": [-21, 17, 30, 45, 61, 75, 82, 103, 111, 115, 117, 132, 140, 143, 169, 171, 183, 199, 203, 233, 263, 283, 286, 295, 310, 315, 333, 355, 365, 378, 410, 444, 450, 468, 535, 562], "ζ = 1/2": [-6, 15, 44, 53, 66, 76, 97, 106, 114, 119, 129, 134, 143, 154, 169, 179, 187, 191, 199, 225, 255, 291, 294, 300, 313, 316, 338, 342, 359, 377, 411, 447, 453, 468, 529, 564]}}, "density_of_states": {"bin_width_cm-1": 40, "percent_of_modes": [6, 11, 11, 12, 8, 7, 5, 12, 5, 6, 4, 6, 0, 5, 1], "percent_imaginary": 0.3}, "mean_frequency_cm-1": null, "zero_point_energy_meV_per_atom": null, "vibrational_entropy_J_per_K_mol_atoms": null, "isochoric_heat_capacity_J_per_K_mol_atoms": null}, "structure": {"cell": {"a": 5.58, "b": 10.526, "c": 6.645}, "sites": [["Ag", "2a", 0, 0, 0], ["Ag", "4k", 0.25, 0.25, 0.7492], ["Cr", "2d", 0, 0, 0.5], ["F", "4g", 0, 0.1993, 0], ["F", "4h", 0, 0.1822, 0.5], ["F", "8l", 0.229, 0.0086, 0.7058]], "relaxed_in": "r²SCAN+U (U = 1 eV on Cr)", "starting_structure": "a calculated one from the Alexandria database"}, "ground_state": {"method": "r²SCAN+U", "program": "our DFT code", "energy_above_hull_meV_per_atom": 52, "magnetic_order": "antiferromagnetic"}, "notes_on_the_results": {"notes": ["There are imaginary modes at 2 of the 8 wavevectors that were calculated. The lowest calculated mode is 19i cm⁻¹ at the zone-boundary point q = (1, 0, 0) ≡ (0, 1, 0). It has 79% of its kinetic energy on Ag and 21% on F. Ag moves furthest. So the crystal, as calculated, would probably distort at 0 K, unless zero-point motion prevents it. Heat can make such a structure stable, which harmonic phonons can't show.", "The sums over the modes don't count as values, since they need every mode to be real. With every imaginary mode, which is 0.3% of all, taken as a real one of the same size, the sums over the zone give a mean frequency of 235 cm⁻¹, a zero-point energy of 43.6 meV per atom, and at 298 K an entropy of 30.4 and a heat capacity of 21.8 J/(K·mol of atoms). The lowest gap in the spectrum runs from 213 to 222 cm⁻¹.", "It's calculated as a metal, without LO–TO splitting, so if the real crystal has a gap, the top of each band of modes may be too low.", "The forces are those of its calculated antiferromagnetic order at 0 K.", "The dispersion's lines are in the reciprocal axes of the conventional cell, and run from Γ up to the wave that doubles the primitive cell. A point with * is interpolated, which is least sure for the lowest branches, and can make a real mode imaginary. A mode with * that lies below the lowest calculated one may be the interpolation's own error. The moments make some equivalent directions unlike. Each line is only one of those, and its indices don't say which.", "The remaining notes are on the crystal's structure and ground state.", "In its magnetic order, a distortion strains the crystal by up to 1.2% and shifts atoms by up to 0.09 Å, which is averaged out in the structure that is given.", "The crystal comes out as a metal with its U, which suits insulators: a U favours moments, and an order of charges or orbitals that would open a gap can be missed."]}, "run_times": {"this_property": ["Our DFT code, r²SCAN+U single point, 231 runs (spin-polarised): from 68 s (24 atoms, 192 k-points) to 11 min (48 atoms, 240 k-points) on 16 vCPUs (AMD EPYC), summing to 18 h.", "phonopy, phonon spectrum and thermal properties from given force constants (12 atoms): 2 s on 4 vCPUs (Intel Xeon).", "phonopy, phonon density of states from given force constants (12 atoms): 2 s on 4 vCPUs (Intel Xeon).", "phonopy, phonon dispersion from given force constants (12 atoms): 2 s on 4 vCPUs (Intel Xeon).", "Together these used 294 vCPU-hours."]}}